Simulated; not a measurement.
{"material": "amorphous TiZnO₃ on 4H-SiC", "family": "amorphous insulators on GaN and silicon carbide", "design": {"channel": "4H-SiC", "host": "Ti", "guest": "Zn", "share": 0.5, "nitrogen": 0}, "what": "one periodic stack of partly crystallised TiZnO₃ and 4H-SiC(0001), with two interfaces", "formula": "Ti22Zn22C120H24O78Si120", "method": "Quenched from the melt with the learned potential PET-MAD, and partly relaxed in r²SCAN with the channel's inner planes held. The barriers use this stack's line-up, HSE06 edges for the channel, and dielectric-dependent PBE0 edges for the vibrating glass. The channel is two mirrored halves, whose backs are capped with hydrogen and face each other across a gap.", "check_against_measurements": {"summary": "Barriers for holes were compared with 18 photoemission values from three groups, mostly of simple oxides on GaN. A change of insulator within one group's values was 0.63 eV off, against 1.03 eV for predicting no change, but among the metal oxides alone it was hardly better than predicting no change. Barriers for electrons failed the same check (1.6 eV off, no better than no change), and oxynitrides, the interface's own dipole and the other properties are unchecked.", "properties": {"barrier for holes": {"bar": "missed, with an error in a change of 0.63 eV, where 0.5 was allowed and predicting no change gives 1.03", "least_change_taken_as_resolved": "0.65 eV"}}, "failed": {"barrier for electrons": "an error in a change of 1.63 eV, against a bar of 0.50 and 1.60 for predicting no change"}}, "known_limit": "Against 12 measured cases on GaN and SiC, ten of this method's conduction edges were within about 0.8 eV, as often high as low. MgO's was about 3 eV too low, and that of an oxide of Al and Ti 1.5 eV too high. So a change in the barrier for electrons between insulators was no better than predicting none.", "caveats": ["By our own rule, a cell is partly crystallised if its cations' strongest Bragg peak is over half a perfect crystal's. Glassy ones have 0.15 to 0.4 of it, and some lie between.", "The hybrid's gaps of these glasses can miss those of real films by about 2 eV either way. Silica's is 9.9 eV against a measured 8.9 (Afanas'ev and Stesmans, 2000), and MgO's barriers on GaN are 2.3 eV for holes and 0.1 for electrons, against a measured 1.2 and 2.8 (Supardan and colleagues, 2019)."], "quench_ps": 14.4, "partly_crystallised": true, "strongest_bragg_peak_of_the_cations": 0.522, "barriers_ev": {"electrons": -0.405, "holes": 2.148}, "r2scan_gap_at_one_k_point_ev": 1.208, "largest_force_left_ev_angstrom": 0.049, "structure_from_learned_potential": {"lattice_angstrom": [[9.228, 5.328, 0.0], [-9.228, 5.328, 0.0], [0.0, 0.0, 45.566]], "sites_fractional": [["Si", 0.0018, 0.5067, 0.6017], ["Si", 0.1678, 0.8396, 0.602], ["Si", 0.0005, 0.0033, 0.6015], ["Si", 0.1713, 0.3392, 0.603], ["Si", 0.3339, 0.6716, 0.6006], ["Si", 0.3351, 0.1697, 0.6028], ["Si", 0.499, 0.506, 0.6015], ["Si", 0.6673, 0.8361, 0.5998], ["Si", 0.5076, 0.0079, 0.6015], ["Si", 0.6706, 0.3382, 0.6017], ["Si", 0.8322, 0.6665, 0.6008], ["Si", 0.8377, 0.1722, 0.6006], ["C", 0.1675, 0.6726, 0.5878], ["C", 0.3369, 0.0044, 0.5883], ["C", 0.1685, 0.1707, 0.5887], ["C", 0.3329, 0.5037, 0.5871], ["C", 0.5013, 0.8378, 0.5875], ["C", 0.5016, 0.3377, 0.5889], ["C", 0.6669, 0.6692, 0.5873], ["C", 0.8354, 0.0042, 0.5871], ["C", 0.6717, 0.1727, 0.5872], ["C", 0.835, 0.5025, 0.5869], ["C", 0.0001, 0.8365, 0.5881], ["C", 0.0045, 0.3392, 0.5885], ["Si", 0.1665, 0.6677, 0.5463], ["Si", 0.3339, 0.0007, 0.5466], ["Si", 0.1671, 0.1676, 0.5467], ["Si", 0.3327, 0.5001, 0.5461], ["Si", 0.4999, 0.834, 0.5461], ["Si", 0.5001, 0.334, 0.5468], ["Si", 0.6665, 0.6667, 0.546], ["Si", 0.8339, 0.0008, 0.5459], ["Si", 0.6675, 0.1678, 0.546], ["Si", 0.8335, 0.5001, 0.546], ["Si", 0.0001, 0.8339, 0.5464], ["Si", 0.001, 0.3345, 0.5466], ["C", 0.1667, 0.5, 0.5325], ["C", 0.3333, 0.8333, 0.5325], ["C", 0.1667, 1.0, 0.5325], ["C", 0.3333, 0.3333, 0.5325], ["C", 0.5, 0.6667, 0.5325], ["C", 0.5, 0.1667, 0.5325], ["C", 0.6667, 0.5, 0.5325], ["C", 0.8333, 0.8333, 0.5325], ["C", 0.6667, 1.0, 0.5325], ["C", 0.8333, 0.3333, 0.5325], ["C", 0.0, 0.6667, 0.5325], ["C", 0.0, 0.1667, 0.5325], ["Si", 0.1667, 0.5, 0.4909], ["Si", 0.3333, 0.8333, 0.4909], ["Si", 0.1667, 1.0, 0.4909], ["Si", 0.3333, 0.3333, 0.4909], ["Si", 0.5, 0.6667, 0.4909], ["Si", 0.5, 0.1667, 0.4909], ["Si", 0.6667, 0.5, 0.4909], ["Si", 0.8333, 0.8333, 0.4909], ["Si", 0.6667, 1.0, 0.4909], ["Si", 0.8333, 0.3333, 0.4909], ["Si", 0.0, 0.6667, 0.4909], ["Si", 0.0, 0.1667, 0.4909], ["C", 0.1667, 0.6667, 0.4771], ["C", 0.3333, 0.0, 0.4771], ["C", 0.1667, 0.1667, 0.4771], ["C", 0.3333, 0.5, 0.4771], ["C", 0.5, 0.8333, 0.4771], ["C", 0.5, 0.3333, 0.4771], ["C", 0.6667, 0.6667, 0.4771], ["C", 0.8333, 0.0, 0.4771], ["C", 0.6667, 0.1667, 0.4771], ["C", 0.8333, 0.5, 0.4771], ["C", 0.0, 0.8333, 0.4771], ["C", 0.0, 0.3333, 0.4771], ["Si", 0.1667, 0.6667, 0.4356], ["Si", 0.3333, 0.0, 0.4356], ["Si", 0.1667, 0.1667, 0.4356], ["Si", 0.3333, 0.5, 0.4356], ["Si", 0.5, 0.8333, 0.4356], ["Si", 0.5, 0.3333, 0.4356], ["Si", 0.6667, 0.6667, 0.4356], ["Si", 0.8333, 0.0, 0.4356], ["Si", 0.6667, 0.1667, 0.4356], ["Si", 0.8333, 0.5, 0.4356], ["Si", 0.0, 0.8333, 0.4356], ["Si", 0.0, 0.3333, 0.4356], ["C", 1.0, 0.5, 0.422], ["C", 0.1667, 0.8333, 0.422], ["C", 0.0, 0.0, 0.422], ["C", 0.1667, 0.3333, 0.422], ["C", 0.3333, 0.6667, 0.422], ["C", 0.3333, 0.1667, 0.422], ["C", 0.5, 0.5, 0.422], ["C", 0.6667, 0.8333, 0.422], ["C", 0.5, 1.0, 0.422], ["C", 0.6667, 0.3333, 0.422], ["C", 0.8333, 0.6667, 0.422], ["C", 0.8333, 0.1667, 0.422], ["Si", 1.0, 0.5, 0.3804], ["Si", 0.1667, 0.8333, 0.3804], ["Si", 0.0, 0.0, 0.3804], ["Si", 0.1667, 0.3333, 0.3804], ["Si", 0.3333, 0.6667, 0.3804], ["Si", 0.3333, 0.1667, 0.3804], ["Si", 0.5, 0.5, 0.3804], ["Si", 0.6667, 0.8333, 0.3804], ["Si", 0.5, 1.0, 0.3804], ["Si", 0.6667, 0.3333, 0.3804], ["Si", 0.8333, 0.6667, 0.3804], ["Si", 0.8333, 0.1667, 0.3804], ["C", 0.1667, 0.6667, 0.3665], ["C", 0.3333, 0.0, 0.3665], ["C", 0.1667, 0.1667, 0.3665], ["C", 0.3333, 0.5, 0.3665], ["C", 0.5, 0.8333, 0.3665], ["C", 0.5, 0.3333, 0.3665], ["C", 0.6667, 0.6667, 0.3665], ["C", 0.8333, 0.0, 0.3665], ["C", 0.6667, 0.1667, 0.3665], ["C", 0.8333, 0.5, 0.3665], ["C", 0.0, 0.8333, 0.3665], ["C", 0.0, 0.3333, 0.3665], ["H", 0.1667, 0.6667, 0.3431], ["H", 0.3333, 0.0, 0.3431], ["H", 0.1667, 0.1667, 0.3431], ["H", 0.3333, 0.5, 0.3431], ["H", 0.5, 0.8333, 0.3431], ["H", 0.5, 0.3333, 0.3431], ["H", 0.6667, 0.6667, 0.3431], ["H", 0.8333, 0.0, 0.3431], ["H", 0.6667, 0.1667, 0.3431], ["H", 0.8333, 0.5, 0.3431], ["H", 0.0, 0.8333, 0.3431], ["H", 0.0, 0.3333, 0.3431], ["Si", 0.9969, 0.5021, 0.0004], ["Si", 0.1641, 0.8323, 0.999], ["Si", 0.9994, 0.0029, 0.9985], ["Si", 0.1626, 0.3366, 0.0003], ["Si", 0.3312, 0.6683, 0.0003], ["Si", 0.3318, 0.1666, 0.0002], ["Si", 0.4979, 0.501, 0.9999], ["Si", 0.6617, 0.8335, 0.9996], ["Si", 0.4979, 0.9982, 0.0002], ["Si", 0.6617, 0.3344, 0.9998], ["Si", 0.829, 0.6681, 0.9992], ["Si", 0.8328, 0.1699, 0.999], ["C", 0.1643, 0.6672, 0.0139], ["C", 0.3309, 0.9995, 0.0134], ["C", 0.1654, 0.169, 0.0132], ["C", 0.3314, 0.5014, 0.0136], ["C", 0.4976, 0.8332, 0.0144], ["C", 0.4963, 0.3338, 0.0141], ["C", 0.6636, 0.6682, 0.0136], ["C", 0.8309, 0.0008, 0.0126], ["C", 0.6647, 0.1674, 0.013], ["C", 0.8302, 0.5013, 0.0136], ["C", 0.9983, 0.8349, 0.0127], ["C", 0.9968, 0.3354, 0.0141], ["Si", 0.1662, 0.6668, 0.0552], ["Si", 0.3327, 0.9998, 0.055], ["Si", 0.1665, 0.167, 0.0549], ["Si", 0.3331, 0.5002, 0.0551], ["Si", 0.4998, 0.8332, 0.0554], ["Si", 0.4993, 0.3334, 0.0553], ["Si", 0.6662, 0.667, 0.055], ["Si", 0.8329, 0.0, 0.0546], ["Si", 0.6665, 0.1669, 0.0548], ["Si", 0.8328, 0.5003, 0.055], ["Si", 0.9998, 0.8337, 0.0545], ["Si", 0.9992, 0.3335, 0.0553], ["C", 0.1667, 0.5, 0.069], ["C", 0.3333, 0.8333, 0.069], ["C", 0.1667, 1.0, 0.069], ["C", 0.3333, 0.3333, 0.069], ["C", 0.5, 0.6667, 0.069], ["C", 0.5, 0.1667, 0.069], ["C", 0.6667, 0.5, 0.069], ["C", 0.8333, 0.8333, 0.069], ["C", 0.6667, 1.0, 0.069], ["C", 0.8333, 0.3333, 0.069], ["C", 0.0, 0.6667, 0.069], ["C", 0.0, 0.1667, 0.069], ["Si", 0.1667, 0.5, 0.1105], ["Si", 0.3333, 0.8333, 0.1105], ["Si", 0.1667, 1.0, 0.1105], ["Si", 0.3333, 0.3333, 0.1105], ["Si", 0.5, 0.6667, 0.1105], ["Si", 0.5, 0.1667, 0.1105], ["Si", 0.6667, 0.5, 0.1105], ["Si", 0.8333, 0.8333, 0.1105], ["Si", 0.6667, 1.0, 0.1105], ["Si", 0.8333, 0.3333, 0.1105], ["Si", 0.0, 0.6667, 0.1105], ["Si", 0.0, 0.1667, 0.1105], ["C", 0.1667, 0.6667, 0.1244], ["C", 0.3333, 0.0, 0.1244], ["C", 0.1667, 0.1667, 0.1244], ["C", 0.3333, 0.5, 0.1244], ["C", 0.5, 0.8333, 0.1244], ["C", 0.5, 0.3333, 0.1244], ["C", 0.6667, 0.6667, 0.1244], ["C", 0.8333, 0.0, 0.1244], ["C", 0.6667, 0.1667, 0.1244], ["C", 0.8333, 0.5, 0.1244], ["C", 0.0, 0.8333, 0.1244], ["C", 0.0, 0.3333, 0.1244], ["Si", 0.1667, 0.6667, 0.1658], ["Si", 0.3333, 0.0, 0.1658], ["Si", 0.1667, 0.1667, 0.1658], ["Si", 0.3333, 0.5, 0.1658], ["Si", 0.5, 0.8333, 0.1658], ["Si", 0.5, 0.3333, 0.1658], ["Si", 0.6667, 0.6667, 0.1658], ["Si", 0.8333, 0.0, 0.1658], ["Si", 0.6667, 0.1667, 0.1658], ["Si", 0.8333, 0.5, 0.1658], ["Si", 0.0, 0.8333, 0.1658], ["Si", 0.0, 0.3333, 0.1658], ["C", 1.0, 0.5, 0.1795], ["C", 0.1667, 0.8333, 0.1795], ["C", 0.0, 0.0, 0.1795], ["C", 0.1667, 0.3333, 0.1795], ["C", 0.3333, 0.6667, 0.1795], ["C", 0.3333, 0.1667, 0.1795], ["C", 0.5, 0.5, 0.1795], ["C", 0.6667, 0.8333, 0.1795], ["C", 0.5, 1.0, 0.1795], ["C", 0.6667, 0.3333, 0.1795], ["C", 0.8333, 0.6667, 0.1795], ["C", 0.8333, 0.1667, 0.1795], ["Si", 1.0, 0.5, 0.221], ["Si", 0.1667, 0.8333, 0.221], ["Si", 0.0, 0.0, 0.221], ["Si", 0.1667, 0.3333, 0.221], ["Si", 0.3333, 0.6667, 0.221], ["Si", 0.3333, 0.1667, 0.221], ["Si", 0.5, 0.5, 0.221], ["Si", 0.6667, 0.8333, 0.221], ["Si", 0.5, 1.0, 0.221], ["Si", 0.6667, 0.3333, 0.221], ["Si", 0.8333, 0.6667, 0.221], ["Si", 0.8333, 0.1667, 0.221], ["C", 0.1667, 0.6667, 0.2349], ["C", 0.3333, 0.0, 0.2349], ["C", 0.1667, 0.1667, 0.2349], ["C", 0.3333, 0.5, 0.2349], ["C", 0.5, 0.8333, 0.2349], ["C", 0.5, 0.3333, 0.2349], ["C", 0.6667, 0.6667, 0.2349], ["C", 0.8333, 0.0, 0.2349], ["C", 0.6667, 0.1667, 0.2349], ["C", 0.8333, 0.5, 0.2349], ["C", 0.0, 0.8333, 0.2349], ["C", 0.0, 0.3333, 0.2349], ["H", 0.1667, 0.6667, 0.2584], ["H", 0.3333, 0.0, 0.2584], ["H", 0.1667, 0.1667, 0.2584], ["H", 0.3333, 0.5, 0.2584], ["H", 0.5, 0.8333, 0.2584], ["H", 0.5, 0.3333, 0.2584], ["H", 0.6667, 0.6667, 0.2584], ["H", 0.8333, 0.0, 0.2584], ["H", 0.6667, 0.1667, 0.2584], ["H", 0.8333, 0.5, 0.2584], ["H", 0.0, 0.8333, 0.2584], ["H", 0.0, 0.3333, 0.2584], ["Zn", 0.5884, 0.3608, 0.8292], ["O", 0.1679, 0.8493, 0.6382], ["O", 0.5858, 0.9356, 0.7358], ["Zn", 0.2727, 0.9818, 0.7203], ["Zn", 0.6871, 0.6798, 0.9342], ["Ti", 0.0046, 0.7682, 0.8192], ["Zn", 0.3172, 0.4988, 0.9372], ["O", 0.7199, 0.0385, 0.6857], ["O", 0.1672, 0.937, 0.8139], ["O", 0.9771, 0.6842, 0.6831], ["Zn", 0.3798, 0.6567, 0.8762], ["O", 0.4956, 0.4986, 0.9638], ["O", 0.8263, 0.3378, 0.9122], ["O", 0.3044, 0.86, 0.6905], ["Zn", 0.1011, 0.1494, 0.7264], ["O", 0.169, 0.825, 0.9631], ["O", 0.7732, 0.0025, 0.7982], ["Zn", 0.9563, 0.6745, 0.7239], ["O", 0.8301, 0.3619, 0.6819], ["O", 0.4685, 0.672, 0.9137], ["Ti", 0.5687, 0.0678, 0.7613], ["Zn", 0.574, 0.8455, 0.8113], ["O", 0.9886, 0.0024, 0.6378], ["Ti", 0.3438, 0.5123, 0.7733], ["O", 0.8464, 0.1805, 0.9632], ["O", 0.4908, 0.9595, 0.7957], ["Ti", 0.4873, 0.3413, 0.9366], ["Ti", 0.4892, 0.8279, 0.9367], ["O", 0.6479, 0.4729, 0.9152], ["O", 0.6484, 0.8315, 0.9631], ["Ti", 0.9237, 0.9918, 0.7836], ["O", 0.7172, 0.4369, 0.8615], ["O", 0.1699, 0.0596, 0.6962], ["Ti", 0.1538, 0.6557, 0.762], ["O", 0.5288, 0.0295, 0.637], ["Ti", 0.369, 0.5548, 0.6628], ["O", 0.5169, 0.8317, 0.853], ["O", 0.4899, 0.1912, 0.9142], ["O", 0.8449, 0.1695, 0.6373], ["O", 0.4042, 0.2042, 0.8192], ["O", 0.6264, 0.9753, 0.9132], ["Zn", 0.1628, 0.6923, 0.6646], ["Zn", 0.8977, 0.6168, 0.8746], ["O", 0.5251, 0.1598, 0.6873], ["O", 0.505, 0.6881, 0.6902], ["O", 0.807, 0.8463, 0.9115], ["O", 0.7908, 0.5589, 0.747], ["Ti", 0.1272, 0.4355, 0.7197], ["O", 0.4967, 0.4943, 0.7496], ["O", 0.9955, 0.5067, 0.9639], ["O", 0.0094, 0.4907, 0.7429], ["O", 0.953, 0.3647, 0.819], ["O", 0.8175, 0.6633, 0.9637], ["Ti", 0.9786, 0.3271, 0.9334], ["Ti", 0.6638, 0.3039, 0.8923], ["O", 0.0005, 0.6179, 0.7913], ["Ti", 0.5464, 0.5515, 0.7099], ["O", 0.8923, 0.0319, 0.7434], ["O", 0.335, 0.1637, 0.9636], ["O", 0.0018, 0.5133, 0.6378], ["Ti", 0.7442, 0.9219, 0.7193], ["Zn", 0.8947, 0.1735, 0.8278], ["Zn", 0.2556, 0.2322, 0.6689], ["O", 0.2439, 0.604, 0.7939], ["O", 0.1413, 0.506, 0.9199], ["Ti", 0.67, 0.1842, 0.6678], ["O", 0.4825, 0.5199, 0.6368], ["Zn", 0.8391, 0.0021, 0.9376], ["O", 0.5434, 0.6705, 0.7904], ["Ti", 0.1109, 0.5357, 0.8274], ["Ti", 0.8119, 0.9853, 0.6575], ["O", 0.1399, 0.0966, 0.7672], ["Ti", 0.141, 0.6747, 0.9336], ["Zn", 0.0068, 0.3529, 0.6617], ["O", 0.3217, 0.825, 0.9182], ["O", 0.2999, 0.3726, 0.7994], ["Zn", 0.8558, 0.8958, 0.873], ["O", 0.6738, 0.8445, 0.6358], ["O", 0.8662, 0.798, 0.7877], ["O", 0.225, 0.5277, 0.8539], ["O", 0.1962, 0.541, 0.6842], ["O", 0.4926, 0.9802, 0.9645], ["O", 0.3337, 0.6731, 0.9642], ["O", 0.8952, 0.7758, 0.8494], ["Ti", 0.6364, 0.9988, 0.8737], ["O", 0.6915, 0.7377, 0.734], ["O", 0.2038, 0.3684, 0.747], ["Zn", 0.822, 0.5048, 0.9424], ["O", 0.8154, 0.0455, 0.8608], ["O", 0.6746, 0.5214, 0.69], ["O", 0.3713, 0.4153, 0.6909], ["O", 0.6835, 0.3415, 0.6377], ["O", 0.3276, 0.3299, 0.9202], ["O", 0.6497, 0.3415, 0.9644], ["Zn", 0.4155, 0.7955, 0.7115], ["Zn", 0.0303, 0.8874, 0.6694], ["O", 0.9968, 0.1907, 0.9163], ["O", 0.041, 0.1096, 0.8169], ["O", 0.3316, 0.6715, 0.6366], ["O", 0.1807, 0.3489, 0.6397], ["O", 0.422, 0.0764, 0.7488], ["O", 0.8228, 0.6477, 0.6362], ["O", 0.8523, 0.8978, 0.6877], ["O", 0.141, 0.7995, 0.744], ["O", 0.7189, 0.2605, 0.7684], ["O", 0.9911, 0.6537, 0.9124], ["Ti", 0.2235, 0.1739, 0.802], ["O", 0.154, 0.344, 0.9644], ["Zn", 0.1565, 0.1797, 0.9409], ["Zn", 0.3621, 0.0121, 0.6603], ["Ti", 0.8091, 0.5161, 0.6655], ["O", 0.3304, 0.1607, 0.6386], ["O", 0.6132, 0.1516, 0.8649], ["Zn", 0.3648, 0.0163, 0.9394], ["Zn", 0.3728, 0.012, 0.8153], ["Ti", 0.6757, 0.6334, 0.7715], ["O", 0.2961, 0.6359, 0.7399], ["Ti", 0.8217, 0.4534, 0.7744], ["O", 0.0405, 0.2659, 0.6995], ["O", 0.0051, 0.0163, 0.9629], ["O", 0.6943, 0.4924, 0.797], ["O", 0.0598, 0.665, 0.8451]]}, "structure_after_r2scan": {"lattice_angstrom": [[9.228, 5.328, 0.0], [-9.228, 5.328, 0.0], [0.0, 0.0, 45.566]], "sites_fractional": [["Si", 0.0014, 0.5038, 0.6014], ["Si", 0.1683, 0.8369, 0.6023], ["Si", 0.0013, 0.0011, 0.6016], ["Si", 0.1717, 0.3368, 0.6023], ["Si", 0.3344, 0.6689, 0.6007], ["Si", 0.3343, 0.1667, 0.6035], ["Si", 0.4998, 0.5028, 0.6009], ["Si", 0.6677, 0.8338, 0.5999], ["Si", 0.507, 0.0053, 0.6018], ["Si", 0.6705, 0.3348, 0.6015], ["Si", 0.8332, 0.6641, 0.6011], ["Si", 0.8372, 0.1684, 0.6005], ["C", 0.168, 0.6702, 0.588], ["C", 0.3367, 0.0022, 0.5886], ["C", 0.1688, 0.1684, 0.5888], ["C", 0.3339, 0.5019, 0.587], ["C", 0.5015, 0.8357, 0.5878], ["C", 0.5013, 0.3343, 0.5891], ["C", 0.668, 0.6673, 0.5875], ["C", 0.8356, 0.0014, 0.5871], ["C", 0.6712, 0.1696, 0.5873], ["C", 0.8347, 0.5001, 0.5869], ["C", 0.0008, 0.8343, 0.5884], ["C", 0.004, 0.3364, 0.5884], ["Si", 0.1667, 0.6674, 0.5464], ["Si", 0.3339, 0.0003, 0.5468], ["Si", 0.1672, 0.167, 0.5467], ["Si", 0.333, 0.5, 0.546], ["Si", 0.4999, 0.8337, 0.5462], ["Si", 0.4999, 0.3331, 0.5468], ["Si", 0.6668, 0.6665, 0.5461], ["Si", 0.8339, 0.0002, 0.5459], ["Si", 0.6675, 0.1672, 0.5461], ["Si", 0.8334, 0.4997, 0.546], ["Si", 0.0002, 0.8334, 0.5465], ["Si", 0.0008, 0.334, 0.5465], ["C", 0.1667, 0.5, 0.5325], ["C", 0.3333, 0.8333, 0.5325], ["C", 0.1667, 1.0, 0.5325], ["C", 0.3333, 0.3333, 0.5325], ["C", 0.5, 0.6667, 0.5325], ["C", 0.5, 0.1667, 0.5325], ["C", 0.6667, 0.5, 0.5325], ["C", 0.8333, 0.8333, 0.5325], ["C", 0.6667, 1.0, 0.5325], ["C", 0.8333, 0.3333, 0.5325], ["C", 0.0, 0.6667, 0.5325], ["C", 0.0, 0.1667, 0.5325], ["Si", 0.1667, 0.5, 0.4909], ["Si", 0.3333, 0.8333, 0.4909], ["Si", 0.1667, 1.0, 0.4909], ["Si", 0.3333, 0.3333, 0.4909], ["Si", 0.5, 0.6667, 0.4909], ["Si", 0.5, 0.1667, 0.4909], ["Si", 0.6667, 0.5, 0.4909], ["Si", 0.8333, 0.8333, 0.4909], ["Si", 0.6667, 1.0, 0.4909], ["Si", 0.8333, 0.3333, 0.4909], ["Si", 0.0, 0.6667, 0.4909], ["Si", 0.0, 0.1667, 0.4909], ["C", 0.1667, 0.6667, 0.4771], ["C", 0.3333, 0.0, 0.4771], ["C", 0.1667, 0.1667, 0.4771], ["C", 0.3333, 0.5, 0.4771], ["C", 0.5, 0.8333, 0.4771], ["C", 0.5, 0.3333, 0.4771], ["C", 0.6667, 0.6667, 0.4771], ["C", 0.8333, 0.0, 0.4771], ["C", 0.6667, 0.1667, 0.4771], ["C", 0.8333, 0.5, 0.4771], ["C", 0.0, 0.8333, 0.4771], ["C", 0.0, 0.3333, 0.4771], ["Si", 0.1667, 0.6667, 0.4356], ["Si", 0.3333, 0.0, 0.4356], ["Si", 0.1667, 0.1667, 0.4356], ["Si", 0.3333, 0.5, 0.4356], ["Si", 0.5, 0.8333, 0.4356], ["Si", 0.5, 0.3333, 0.4356], ["Si", 0.6667, 0.6667, 0.4356], ["Si", 0.8333, 0.0, 0.4356], ["Si", 0.6667, 0.1667, 0.4356], ["Si", 0.8333, 0.5, 0.4356], ["Si", 0.0, 0.8333, 0.4356], ["Si", 0.0, 0.3333, 0.4356], ["C", 1.0, 0.5, 0.422], ["C", 0.1667, 0.8333, 0.422], ["C", 0.0, 0.0, 0.422], ["C", 0.1667, 0.3333, 0.422], ["C", 0.3333, 0.6667, 0.422], ["C", 0.3333, 0.1667, 0.422], ["C", 0.5, 0.5, 0.422], ["C", 0.6667, 0.8333, 0.422], ["C", 0.5, 1.0, 0.422], ["C", 0.6667, 0.3333, 0.422], ["C", 0.8333, 0.6667, 0.422], ["C", 0.8333, 0.1667, 0.422], ["Si", 1.0, 0.5, 0.3804], ["Si", 0.1667, 0.8333, 0.3804], ["Si", 0.0, 0.0, 0.3804], ["Si", 0.1667, 0.3333, 0.3804], ["Si", 0.3333, 0.6667, 0.3804], ["Si", 0.3333, 0.1667, 0.3804], ["Si", 0.5, 0.5, 0.3804], ["Si", 0.6667, 0.8333, 0.3804], ["Si", 0.5, 1.0, 0.3804], ["Si", 0.6667, 0.3333, 0.3804], ["Si", 0.8333, 0.6667, 0.3804], ["Si", 0.8333, 0.1667, 0.3804], ["C", 0.1667, 0.6667, 0.3665], ["C", 0.3333, 0.0, 0.3665], ["C", 0.1667, 0.1667, 0.3665], ["C", 0.3333, 0.5, 0.3665], ["C", 0.5, 0.8333, 0.3665], ["C", 0.5, 0.3333, 0.3665], ["C", 0.6667, 0.6667, 0.3665], ["C", 0.8333, 0.0, 0.3665], ["C", 0.6667, 0.1667, 0.3665], ["C", 0.8333, 0.5, 0.3665], ["C", 0.0, 0.8333, 0.3665], ["C", 0.0, 0.3333, 0.3665], ["H", 0.1667, 0.6667, 0.3431], ["H", 0.3333, 0.0, 0.3431], ["H", 0.1667, 0.1667, 0.3431], ["H", 0.3333, 0.5, 0.3431], ["H", 0.5, 0.8333, 0.3431], ["H", 0.5, 0.3333, 0.3431], ["H", 0.6667, 0.6667, 0.3431], ["H", 0.8333, 0.0, 0.3431], ["H", 0.6667, 0.1667, 0.3431], ["H", 0.8333, 0.5, 0.3431], ["H", 0.0, 0.8333, 0.3431], ["H", 0.0, 0.3333, 0.3431], ["Si", 0.997, 0.4986, 0.0006], ["Si", 0.164, 0.8289, 0.9989], ["Si", 0.9985, 0.9989, 0.9988], ["Si", 0.1625, 0.3325, 0.0006], ["Si", 0.331, 0.6647, 0.0007], ["Si", 0.3315, 0.163, 0.0006], ["Si", 0.4985, 0.4973, 0.9998], ["Si", 0.6623, 0.8308, 0.0001], ["Si", 0.4982, 0.9946, 0.0004], ["Si", 0.6612, 0.3305, 1.0], ["Si", 0.829, 0.6638, 0.9993], ["Si", 0.8331, 0.1671, 0.9995], ["C", 0.1643, 0.6644, 0.0138], ["C", 0.3311, 0.9963, 0.0134], ["C", 0.165, 0.1654, 0.0133], ["C", 0.3318, 0.4981, 0.0135], ["C", 0.4977, 0.8302, 0.0145], ["C", 0.4963, 0.3308, 0.0141], ["C", 0.6639, 0.6652, 0.0135], ["C", 0.8311, 0.9982, 0.0128], ["C", 0.6645, 0.1643, 0.013], ["C", 0.8302, 0.4977, 0.0136], ["C", 0.9982, 0.8315, 0.0125], ["C", 0.9975, 0.3327, 0.0142], ["Si", 0.1661, 0.6663, 0.0552], ["Si", 0.3327, 0.9991, 0.055], ["Si", 0.1663, 0.1663, 0.055], ["Si", 0.3333, 0.4996, 0.0551], ["Si", 0.4997, 0.8327, 0.0555], ["Si", 0.4992, 0.333, 0.0553], ["Si", 0.6662, 0.6664, 0.055], ["Si", 0.8329, 0.9995, 0.0547], ["Si", 0.6664, 0.1662, 0.0548], ["Si", 0.8328, 0.4996, 0.055], ["Si", 0.9997, 0.833, 0.0545], ["Si", 0.9993, 0.3332, 0.0554], ["C", 0.1667, 0.5, 0.069], ["C", 0.3333, 0.8333, 0.069], ["C", 0.1667, 1.0, 0.069], ["C", 0.3333, 0.3333, 0.069], ["C", 0.5, 0.6667, 0.069], ["C", 0.5, 0.1667, 0.069], ["C", 0.6667, 0.5, 0.069], ["C", 0.8333, 0.8333, 0.069], ["C", 0.6667, 1.0, 0.069], ["C", 0.8333, 0.3333, 0.069], ["C", 0.0, 0.6667, 0.069], ["C", 0.0, 0.1667, 0.069], ["Si", 0.1667, 0.5, 0.1105], ["Si", 0.3333, 0.8333, 0.1105], ["Si", 0.1667, 1.0, 0.1105], ["Si", 0.3333, 0.3333, 0.1105], ["Si", 0.5, 0.6667, 0.1105], ["Si", 0.5, 0.1667, 0.1105], ["Si", 0.6667, 0.5, 0.1105], ["Si", 0.8333, 0.8333, 0.1105], ["Si", 0.6667, 1.0, 0.1105], ["Si", 0.8333, 0.3333, 0.1105], ["Si", 0.0, 0.6667, 0.1105], ["Si", 0.0, 0.1667, 0.1105], ["C", 0.1667, 0.6667, 0.1244], ["C", 0.3333, 0.0, 0.1244], ["C", 0.1667, 0.1667, 0.1244], ["C", 0.3333, 0.5, 0.1244], ["C", 0.5, 0.8333, 0.1244], ["C", 0.5, 0.3333, 0.1244], ["C", 0.6667, 0.6667, 0.1244], ["C", 0.8333, 0.0, 0.1244], ["C", 0.6667, 0.1667, 0.1244], ["C", 0.8333, 0.5, 0.1244], ["C", 0.0, 0.8333, 0.1244], ["C", 0.0, 0.3333, 0.1244], ["Si", 0.1667, 0.6667, 0.1658], ["Si", 0.3333, 0.0, 0.1658], ["Si", 0.1667, 0.1667, 0.1658], ["Si", 0.3333, 0.5, 0.1658], ["Si", 0.5, 0.8333, 0.1658], ["Si", 0.5, 0.3333, 0.1658], ["Si", 0.6667, 0.6667, 0.1658], ["Si", 0.8333, 0.0, 0.1658], ["Si", 0.6667, 0.1667, 0.1658], ["Si", 0.8333, 0.5, 0.1658], ["Si", 0.0, 0.8333, 0.1658], ["Si", 0.0, 0.3333, 0.1658], ["C", 1.0, 0.5, 0.1795], ["C", 0.1667, 0.8333, 0.1795], ["C", 0.0, 0.0, 0.1795], ["C", 0.1667, 0.3333, 0.1795], ["C", 0.3333, 0.6667, 0.1795], ["C", 0.3333, 0.1667, 0.1795], ["C", 0.5, 0.5, 0.1795], ["C", 0.6667, 0.8333, 0.1795], ["C", 0.5, 1.0, 0.1795], ["C", 0.6667, 0.3333, 0.1795], ["C", 0.8333, 0.6667, 0.1795], ["C", 0.8333, 0.1667, 0.1795], ["Si", 1.0, 0.5, 0.221], ["Si", 0.1667, 0.8333, 0.221], ["Si", 0.0, 0.0, 0.221], ["Si", 0.1667, 0.3333, 0.221], ["Si", 0.3333, 0.6667, 0.221], ["Si", 0.3333, 0.1667, 0.221], ["Si", 0.5, 0.5, 0.221], ["Si", 0.6667, 0.8333, 0.221], ["Si", 0.5, 1.0, 0.221], ["Si", 0.6667, 0.3333, 0.221], ["Si", 0.8333, 0.6667, 0.221], ["Si", 0.8333, 0.1667, 0.221], ["C", 0.1667, 0.6667, 0.2349], ["C", 0.3333, 0.0, 0.2349], ["C", 0.1667, 0.1667, 0.2349], ["C", 0.3333, 0.5, 0.2349], ["C", 0.5, 0.8333, 0.2349], ["C", 0.5, 0.3333, 0.2349], ["C", 0.6667, 0.6667, 0.2349], ["C", 0.8333, 0.0, 0.2349], ["C", 0.6667, 0.1667, 0.2349], ["C", 0.8333, 0.5, 0.2349], ["C", 0.0, 0.8333, 0.2349], ["C", 0.0, 0.3333, 0.2349], ["H", 0.1667, 0.6667, 0.2584], ["H", 0.3333, 0.0, 0.2584], ["H", 0.1667, 0.1667, 0.2584], ["H", 0.3333, 0.5, 0.2584], ["H", 0.5, 0.8333, 0.2584], ["H", 0.5, 0.3333, 0.2584], ["H", 0.6667, 0.6667, 0.2584], ["H", 0.8333, 0.0, 0.2584], ["H", 0.6667, 0.1667, 0.2584], ["H", 0.8333, 0.5, 0.2584], ["H", 0.0, 0.8333, 0.2584], ["H", 0.0, 0.3333, 0.2584], ["Zn", 0.5881, 0.3182, 0.8285], ["O", 0.1685, 0.8432, 0.6388], ["O", 0.5897, 0.9068, 0.7356], ["Zn", 0.2702, 0.9525, 0.7216], ["Zn", 0.6706, 0.666, 0.9377], ["Ti", 0.9985, 0.7114, 0.8188], ["Zn", 0.3188, 0.4874, 0.9384], ["O", 0.7273, 0.0309, 0.6866], ["O", 0.1669, 0.8662, 0.8127], ["O", 0.9794, 0.6676, 0.6833], ["Zn", 0.3945, 0.6323, 0.8778], ["O", 0.4982, 0.4925, 0.9633], ["O", 0.8255, 0.3208, 0.9124], ["O", 0.311, 0.8456, 0.6905], ["Zn", 0.1092, 0.1234, 0.7276], ["O", 0.1714, 0.8208, 0.9627], ["O", 0.7886, 0.9586, 0.8002], ["Zn", 0.9628, 0.6372, 0.7234], ["O", 0.8341, 0.3501, 0.6814], ["O", 0.4728, 0.6593, 0.916], ["Ti", 0.5706, 0.0341, 0.7613], ["Zn", 0.5854, 0.8113, 0.8122], ["O", 0.9917, 0.0001, 0.6382], ["Ti", 0.3483, 0.4803, 0.7717], ["O", 0.8475, 0.1782, 0.9636], ["O", 0.5073, 0.9289, 0.796], ["Ti", 0.4882, 0.3246, 0.936], ["Ti", 0.4856, 0.8213, 0.9375], ["O", 0.6465, 0.446, 0.9137], ["O", 0.6491, 0.8272, 0.9635], ["Ti", 0.9365, 0.9517, 0.7839], ["O", 0.7114, 0.4009, 0.8608], ["O", 0.1722, 0.0342, 0.6967], ["Ti", 0.1545, 0.6136, 0.7611], ["O", 0.5271, 0.025, 0.6375], ["Ti", 0.3684, 0.5415, 0.6616], ["O", 0.527, 0.803, 0.8535], ["O", 0.4842, 0.1673, 0.9146], ["O", 0.8439, 0.1622, 0.6373], ["O", 0.4061, 0.1586, 0.8176], ["O", 0.6321, 0.9596, 0.9136], ["Zn", 0.1677, 0.6842, 0.6639], ["Zn", 0.8933, 0.5733, 0.8746], ["O", 0.5295, 0.1495, 0.6886], ["O", 0.5076, 0.6723, 0.6892], ["O", 0.7998, 0.8183, 0.9124], ["O", 0.7898, 0.5231, 0.7448], ["Ti", 0.1426, 0.4079, 0.7168], ["O", 0.5002, 0.4667, 0.7478], ["O", 0.9965, 0.5014, 0.9639], ["O", 0.0189, 0.4573, 0.7389], ["O", 0.9803, 0.3161, 0.8215], ["O", 0.816, 0.654, 0.9637], ["Ti", 0.9772, 0.3124, 0.9342], ["Ti", 0.6588, 0.273, 0.893], ["O", 0.9926, 0.561, 0.7897], ["Ti", 0.5463, 0.5334, 0.7082], ["O", 0.9015, 0.0011, 0.7441], ["O", 0.3338, 0.1572, 0.964], ["O", 0.9996, 0.5081, 0.6376], ["Ti", 0.7524, 0.8989, 0.7194], ["Zn", 0.9149, 0.1263, 0.8304], ["Zn", 0.2311, 0.2122, 0.6691], ["O", 0.2463, 0.5655, 0.793], ["O", 0.1426, 0.4942, 0.9202], ["Ti", 0.6708, 0.1721, 0.668], ["O", 0.485, 0.5129, 0.6366], ["Zn", 0.8389, 0.9838, 0.9365], ["O", 0.5499, 0.6382, 0.7897], ["Ti", 0.1236, 0.4923, 0.8284], ["Ti", 0.8144, 0.9791, 0.6576], ["O", 0.1505, 0.0603, 0.7668], ["Ti", 0.1396, 0.6589, 0.9336], ["Zn", 0.0067, 0.3454, 0.6603], ["O", 0.321, 0.8104, 0.9181], ["O", 0.3091, 0.3423, 0.7988], ["Zn", 0.8538, 0.8454, 0.8741], ["O", 0.6738, 0.8412, 0.636], ["O", 0.8723, 0.7559, 0.786], ["O", 0.248, 0.5007, 0.8543], ["O", 0.1929, 0.5254, 0.6834], ["O", 0.4916, 0.9727, 0.9645], ["O", 0.3325, 0.6663, 0.9644], ["O", 0.8959, 0.7344, 0.8486], ["Ti", 0.6467, 0.9716, 0.874], ["O", 0.6963, 0.7124, 0.7333], ["O", 0.2083, 0.334, 0.7465], ["Zn", 0.8208, 0.4975, 0.942], ["O", 0.8249, 0.0065, 0.8628], ["O", 0.6714, 0.5025, 0.6883], ["O", 0.3615, 0.402, 0.691], ["O", 0.685, 0.3352, 0.6377], ["O", 0.3291, 0.319, 0.9201], ["O", 0.6485, 0.3342, 0.9644], ["Zn", 0.4181, 0.7744, 0.7109], ["Zn", 0.0261, 0.8684, 0.6688], ["O", 0.9949, 0.176, 0.9168], ["O", 0.0575, 0.0635, 0.8174], ["O", 0.3307, 0.6641, 0.6369], ["O", 0.1819, 0.3467, 0.639], ["O", 0.419, 0.0404, 0.7508], ["O", 0.8278, 0.6456, 0.6366], ["O", 0.8536, 0.8823, 0.687], ["O", 0.1442, 0.7613, 0.7446], ["O", 0.7246, 0.2223, 0.7684], ["O", 0.9895, 0.6358, 0.9118], ["Ti", 0.2381, 0.1484, 0.8008], ["O", 0.1539, 0.3362, 0.9644], ["Zn", 0.1572, 0.1711, 0.9411], ["Zn", 0.3611, 0.0081, 0.6616], ["Ti", 0.8128, 0.5045, 0.6641], ["O", 0.3264, 0.1553, 0.6395], ["O", 0.6193, 0.1214, 0.8655], ["Zn", 0.3477, 0.9964, 0.9413], ["Zn", 0.3701, 0.9639, 0.8127], ["Ti", 0.6774, 0.6008, 0.7698], ["O", 0.3052, 0.6037, 0.7393], ["Ti", 0.8139, 0.4166, 0.7726], ["O", 0.0577, 0.2391, 0.6958], ["O", 0.0033, 0.0092, 0.9629], ["O", 0.6892, 0.4525, 0.7953], ["O", 0.0464, 0.6033, 0.8446]]}, "definitions": "The barrier for holes is the channel's valence edge less the insulator's, and that for electrons is the insulator's conduction edge less the channel's. By our own rule, the glass's valence edge passes over one filled level for every 20 anions, which in oxides usually puts it 0.2 to 0.7 eV under the highest, and with nitrogen can put it further. Its conduction edge passes over up to as many empty levels that are spread over fewer than ten atoms.", "run_times": ["r²SCAN and HSE06 on the channel's crystal (8 atoms): 8 s on 16 vCPUs (Intel Xeon).", "melt, quench and vibrations of the glass with PET-MAD, 6 runs (115 atoms): 2,276 to 3,147 s each on 4 vCPUs (AMD EPYC).", "r²SCAN relaxation of the glass in the DFT code, 6 runs (115 atoms): 285 to 706 s each on 16 vCPUs (AMD EPYC, Intel Xeon).", "levels of the glass in the DFT code, once with HSE06 and twice with dielectric-dependent PBE0, 6 runs (115 atoms): 351 to 687 s each on 16 vCPUs (AMD EPYC, Intel Xeon).", "melt and quench of the insulator on the channel with PET-MAD, 10 runs (290 atoms): 1,409 to 2,387 s each on 16 vCPUs (AMD EPYC).", "r²SCAN relaxation of the stack in the DFT code, 10 runs (386 atoms): 300 to 532 s each on 16 vCPUs (AMD EPYC, Intel Xeon)."]}